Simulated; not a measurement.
{"formula": "Pt3Sb", "space_group": "I4/mmm", "property": "Seebeck coefficient against doping and temperature", "of": {"carriers": "electrons"}, "method": {"name": "Boltzmann equation at a constant relaxation time, on r²SCAN's bands with spin–orbit coupling", "program": "The DFT code and BoltzTraP2 26.3.1", "known_error": "In our tests on six undoped semimetals at 300 K, it had the wrong sign in four, and missed the measured coefficients by 9 to 177 μV/K. In later tests with the DFT code on ScAs and WSi₂, whose bands overlap by over 1 eV, it had the right signs, and missed their small coefficients by up to 7 μV/K. Our only test on a doped crystal whose bands overlap by over 0.1 eV in r²SCAN was Cu₃SbSe₄, which is really a semiconductor, and there it missed measured coefficients by up to 340 μV/K. Our checks add no k-points between the lines that a note describes, so a value can occasionally be off by several times what they show, above all where many bands cross near an edge, as in a supercell."}, "notes": ["Each mass is that of one parabolic band with as many electrons and the same conductivity or Seebeck coefficient. Those are of the electrons alone, and count the undoped crystal's own among them.", "The values without an axis are for grains of all orientations side by side.", "While one sign of carrier conducts, the coefficient depends on how the relaxation time changes with energy, and not on its length. The second set of values has scattering in proportion to the density of states, which in doped crystals missed measurements by more, nearly always falling short, and sometimes had the wrong sign. Among undoped semimetals it had the measured sign in CoSi, NbP, NbAs, TaAs and ScAs, but on r²SCAN's bands not in Fe₂VAl.", "Doping only moves the Fermi level in the static crystal's bands, which is crude at 10²¹ per cm³. Phonon drag and polarons are left out, and whether the crystal can be so doped or so heated isn't calculated."], "caution": "Some of these results are doubtful; see the notes after them.", "values": {"net_doping_per_cm3": [1e+18, 1e+19, 1e+20, 1e+21], "seebeck_coefficient_microvolt_per_K": {"300 K": [-7, -6, -6, -3], "600 K": [-8, -8, -8, -9], "900 K": [-7, -7, -7, -15]}, "seebeck_coefficient_with_scattering_by_density_of_states_microvolt_per_K": {"300 K": [-30, -30, -30, -16], "600 K": [-43, -43, -42, -24], "900 K": [-47, -46, -45, -26]}, "seebeck_coefficient_by_axis_microvolt_per_K": {"a": {"300 K": [-11, -11, -11, -5], "600 K": [-13, -13, -13, -11], "900 K": [-10, -11, -11, -17]}, "c": {"300 K": [35, 35, 35, 23], "600 K": [39, 39, 40, 28], "900 K": [32, 32, 32, 7]}}, "conductivity_over_relaxation_time_1e18_per_ohm_m_s": {"300 K": [57, 57, 57, 61], "600 K": [57, 57, 58, 61], "900 K": [59, 59, 59, 62]}, "conductivity_over_relaxation_time_by_axis_1e18_per_ohm_m_s": {"a": {"300 K": [76, 76, 77, 86], "600 K": [77, 77, 78, 85], "900 K": [80, 80, 81, 86]}, "c": {"300 K": [18, 18, 17, 11], "600 K": [17, 17, 16, 12], "900 K": [16, 16, 16, 14]}}, "undoped_seebeck_coefficient_microvolt_per_K": {"300 K": -7, "600 K": -8, "900 K": -7}, "undoped_seebeck_coefficient_with_scattering_by_density_of_states_microvolt_per_K": {"300 K": -30, "600 K": -43, "900 K": -47}, "undoped_seebeck_coefficient_by_axis_microvolt_per_K": {"a": {"300 K": -11, "600 K": -13, "900 K": -10}, "c": {"300 K": 34, "600 K": 39, "900 K": 32}}, "undoped_conductivity_over_relaxation_time_1e18_per_ohm_m_s": {"300 K": 57, "600 K": 57, "900 K": 59}, "undoped_conductivity_over_relaxation_time_by_axis_1e18_per_ohm_m_s": {"a": {"300 K": 76, "600 K": 77, "900 K": 80}, "c": {"300 K": 18, "600 K": 17, "900 K": 16}}, "undoped_carriers_of_each_sign_per_cm3": {"300 K": 9.5e+20, "600 K": 9.9e+20, "900 K": 1.1e+21}, "fermi_level_above_the_conduction_band_bottom_eV": {"300 K": [0.21, 0.21, 0.22, 0.32], "600 K": [0.22, 0.22, 0.23, 0.33], "900 K": [0.24, 0.24, 0.25, 0.34]}, "conductivity_mass_in_electron_masses": {"300 K": [1.1, 1.1, 1.1, 1.2], "600 K": [1.1, 1.1, 1.1, 1.2], "900 K": [1.2, 1.2, 1.2, 1.2]}, "seebeck_mass_in_electron_masses": {"300 K": [1.3, 1.3, 1.3, 0.99], "600 K": [1.2, 1.2, 1.2, 1.1], "900 K": [1.2, 1.2, 1.2, 1.2]}, "highest_power_factor_over_relaxation_time_1e10_W_per_m_K2_s": {"300 K": 0.24, "600 K": 0.45, "900 K": 1.4}, "doping_at_that_power_factor_per_cm3": {"300 K": 1e+17, "600 K": 1e+21, "900 K": 1e+21}, "seebeck_coefficient_at_that_power_factor_microvolt_per_K": {"300 K": -7, "600 K": -9, "900 K": -15}, "overlap_of_these_bands_eV": 0.75}, "structure": {"cell": {"a": 3.951, "c": 17.229}, "sites": [["Pt", "4c", 0, 0.5, 0], ["Pt", "4d", 0, 0.5, 0.25], ["Pt", "4e", 0, 0, 0.1135], ["Sb", "4e", 0, 0, 0.3641]], "relaxed_in": "r²SCAN", "starting_structure": "a calculated one from the Materials Project"}, "ground_state": {"method": "r²SCAN", "program": "dft", "energy_above_hull_meV_per_atom": 79, "magnetic_order": "none"}, "notes_on_the_results": {"notes": ["The undoped crystal's own electrons and holes change the coefficient by 10 μV/K or more up to 10²¹ per cm³ at 300 K, up to 10²¹ at 600 K and up to 10²¹ at 900 K, and the second set's often at heavier doping and lower temperature too. Those values hang on the overlap, and on giving electrons and holes the same relaxation time. HSE06 gives these bands no gap.", "The bands have an overlap of 0.75 eV, against an overlap of 0.77 eV without spin–orbit coupling. A narrow gap or an overlap can change much with the method, and these results with it.", "Within 0.3 eV of their bottom, the conduction bands have minima at the zone-boundary point k = (0.5, 0.5, 0.5) (2 valleys). Here k is in the reciprocal axes of the conventional cell. Valleys with a barrier of under 15 meV between them count as one. Where two bands cross, the interpolation can make the crossing look like a valley.", "The sums count the calculated bands' states within 1.2 eV of the band edges, with BoltzTraP2's limit on the Fermi function's argument (fd._FD_XMAX) set to 60. For the second set, our script finds the mean squared velocity at each energy in bins of 0.005 meV, on up to eight randomly shifted k-meshes.", "BoltzTraP2 interpolated the bands from 1,292 k-points that symmetry leaves distinct, and misses further points in and around the overlap by about 1 meV. The crystal's lattice planes lie up to 8.6 Å apart, so each k-point near a band edge was put on a line of 16 across the zone, at right angles to those planes. As a check, the sums were repeated with lines of half as many, and with a Fourier series that is smoother from one line to the next, and on a coarser mesh of the interpolated bands, each time with other random shifts. That changes the given tables of Seebeck coefficients and conductivities by 1% or less, with a coefficient's size taken as at least 86 μV/K and at most 500.", "If the real crystal has a gap, even HSE06 may leave it too narrow or closed, since the structure was relaxed without one, which can move the bonds that set it.", "The undoped values hang on the overlap, and the coefficient above all on the assumption that electrons and holes have the same relaxation time.", "The highest power factor is sought among the dopings of 10¹⁷ to 10²¹ per cm³ that give the coefficient the carriers' own sign, and leave the Fermi level within 0.5 eV of the overlap. At 300, 600 and 900 K it is still rising at one of those limits. At 300, 600 and 900 K its coefficient is under 100 μV/K in size, so the carriers' own conduction of heat would leave a poor thermoelectric.", "The remaining notes are on the crystal's structure and ground state.", "Learned potentials relaxed some other structures of this formula and put them higher, and DFT didn't calculate them, so one may still be lower.", "Spin–orbit coupling takes the ground state's density of states at the Fermi level from 0.13 to 0.18 per eV per atom."]}, "run_times": {"this_property": ["r²SCAN+SOC single point with band energies, 4 runs (8 atoms, 512 k-points): from 21 s (bands at 41 k-points) to 51 s (bands at 238 k-points) on 16 vCPUs (AMD EPYC), summing to 2.3 min.", "r²SCAN+SOC single point with band energies, 4 runs (8 atoms, 512 k-points): from 1.9 min to 3.8 min (both of those: bands at 189 k-points) on 4 vCPUs (Intel Xeon), summing to 12 min.", "BoltzTraP2, band interpolation and Boltzmann transport, 4 runs (8 atoms, 12 bands): from 49 s to 2.5 min (both of those: 1,292 irreducible k-points) on 4 vCPUs (AMD EPYC), summing to 6.5 min.", "BoltzTraP2, band interpolation and search for valleys (8 atoms, 12 bands, 543 irreducible k-points): 21 s on 4 vCPUs (AMD EPYC).", "Together these used 1.9 vCPU-hours."]}}